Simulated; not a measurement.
{"formula": "Mg2FeIrO6", "space_group": "R3", "property": "electric field gradients and quadrupole couplings", "method": {"name": "r²SCAN+U (U = 2.5 eV on Fe)", "program": "dft", "known_error": "These runs use the DFT code's usual PAW data, as the ground state did."}, "notes": ["The gradients are for atoms at rest. Vzz is the tensor's principal value of largest size. A coupling is the size of eQVzz/h, for the isotope's tabulated quadrupole moment Q (Stone, IAEA, INDC(NDS)-0833, 2021). A site's number counts its element's sites in the structure's order.", "Spin–orbit coupling is left out, which can move the gradients at and beside Ir. In our tests it moved some heavy elements' by next to nothing, and Bi's in Bi₂Se₃ by over half.", "The gradient at Ir depends on how its open d shell is filled, which spin–orbit coupling, left out here, can change. In our tests on four salts of Fe with nearly degenerate d orbitals, the splittings were mostly 1.6 to 3 times too large.", "The remaining notes are on the crystal's structure and ground state.", "The magnetic orders were compared without spin–orbit coupling, which is strong on Ir, and can change which is lowest.", "r²SCAN+U can choose the wrong magnetic order, or give one to a crystal that really has none."], "caution": "The crystal's structure or ground state is in some doubt; see the notes after the results.", "structure": {"cell": {"a": 5.106, "c": 13.697}, "sites": [["Mg", "3a", 0, 0, 0], ["Mg", "3a", 0, 0, 0.4951], ["Fe", "3a", 0, 0, 0.2091], ["Ir", "3a", 0, 0, 0.6997], ["O", "9b", 0.0382, 0.3471, 0.7714], ["O", "9b", 0.0396, 0.6816, 0.2732]], "relaxed_in": "r²SCAN+U (U = 2.5 eV on Fe)", "starting_structure": "a calculated one from the Alexandria database"}, "values": {"sites": {"Mg1": {"Vzz_1e21_V_per_m2": 0.69, "asymmetry": 0.15, "isotope": "25Mg", "quadrupole_coupling_size_MHz": 3.32, "highest_NQR_line_MHz": 0.99}, "Mg2": {"Vzz_1e21_V_per_m2": 1.05, "asymmetry": 0.58, "isotope": "25Mg", "quadrupole_coupling_size_MHz": 5.07, "highest_NQR_line_MHz": 1.44}, "Fe": {"Vzz_1e21_V_per_m2": 2.74, "asymmetry": 0.32}, "Ir": {"Vzz_1e21_V_per_m2": 23.0, "asymmetry": 0.08, "Vzz_axis": "towards a neighbouring O", "isotope": "191Ir", "quadrupole_coupling_size_MHz": 454, "highest_NQR_line_MHz": 227}, "O1": {"Vzz_1e21_V_per_m2": 9.75, "asymmetry": 0.22, "isotope": "17O", "quadrupole_coupling_size_MHz": 6.03, "highest_NQR_line_MHz": 1.79}, "O2": {"Vzz_1e21_V_per_m2": 9.33, "asymmetry": 0.2, "isotope": "17O", "quadrupole_coupling_size_MHz": 5.78, "highest_NQR_line_MHz": 1.72}}}, "ground_state": {"method": "r²SCAN+U", "program": "dft", "energy_above_hull_meV_per_atom": 64, "magnetic_order": "ferrimagnetic", "kind_of_order_is_decided_in_this_method": false}, "notes_on_the_results": {"notes": ["By Löwdin's projections in the DFT code, Ir's d orbitals hold 6.78 electrons, and dxy + dx²−y² − (dxz + dyz)/2 − dz² is +0.41, with z along the axis of Vzz. These counts move charge from anions to cations, so they compare only between sites with like neighbours, and to about 0.03 electron. A positive imbalance makes Vzz more positive, but uneven p orbitals, which aren't counted, often outweigh it.", "The gradient at Ir is less sure than the known error says.", "At Mg1, Mg2, Fe, O1 and O2, a coarser mesh of k-points may change the gradient by up to a quarter, or by 0.04 × 10²¹ V/m² where it is small.", "The gradients are those of the magnetic state, whose order, uneven filling of the orbitals or slight distortion can give a site a gradient or an asymmetry that the structure's symmetry forbids. Where it makes a site's atoms differ, the largest is given. Vzz runs from +7.46 to +9.75 at O1 and from +8.08 to +9.33 at O2. An NQR line leaves out the hyperfine field of that order, which would split it.", "The remaining notes are on the crystal's structure and ground state.", "The magnetic order is undecided, since the states that were compared may fill their orbitals differently.", "A distortion to a lower symmetry strains the crystal by up to 0.6% and shifts atoms by up to 0.04 Å, which is averaged out in the structure that is given.", "The electrons with a U may settle in several states, and this is the lowest that a search found in this cell.", "The crystal comes out as a metal with its U, which suits insulators: a U favours moments, and an order of charges or orbitals that would open a gap can be missed.", "We don't give the band gap with spin–orbit coupling, which is in doubt."]}, "run_times": {"this_property": ["r²SCAN+U single point with electric field gradients (10 atoms, 3,840 k-points, spin-polarised): 10 min on 16 vCPUs (Intel Xeon).", "r²SCAN+U single point with electric field gradients on a coarser k-mesh as a check (10 atoms, 2,028 k-points, spin-polarised): 3.3 min on 16 vCPUs (Intel Xeon).", "r²SCAN+U single point (10 atoms, 900 k-points, spin-polarised): 2.0 min on 16 vCPUs (AMD EPYC).", "Together these used 4.1 vCPU-hours."]}}